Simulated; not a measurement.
{"formula": "NaTm(SO4)2", "space_group": "P2_1/m", "property": "relaxed structure and formation energy", "method": {"name": "r²SCAN", "program": "our DFT code", "known_error": "On compounds of trivalent lanthanides with 4f in the core in our tests, it missed measured volumes by 1.5% and five formation enthalpies by 0.1 eV per atom on average. Its competing phases and elements may have used one too. Put on one zero, their energies agreed within 0.13 meV per atom in nine of ten, but about one magnetic run in fifty ended in another state."}, "notes": ["A learned potential took the relaxation's first steps, and DFT finished it. No distortion of lower symmetry was looked for, except any that an order of spins or orbitals brings, so the crystal may be unstable against one.", "The hull is built from a list of measured and predicted phases of these elements, in the same method. Most of those were relaxed by a learned potential and then loosely by DFT, which in a few left the potential's cell as it was.", "A label such as S1 counts that element's sites, in the structure's order.", "Tm is calculated as trivalent, with its 4f electrons held in the core, so their moment and levels are left out. Its PAW file is pslibrary's, regenerated with an added f projector that was set by agreement with VASP.", "Holding 4f in the core leaves false steps in formation energy from one lanthanide to the next. In our tests against measurement, and relative to La₂O₃, the sesquioxides in plain r²SCAN are bound too weakly by 0.4 eV for each Pr, 0.25 for Nd and 0.1 for Sm, and too strongly by up to 0.1 for Tb to Er and 0.2 for Tm. Gd's and Lu's, with 4f in the valence, are 0.15 and 0.2 too weak on that scale. The steps are smaller in alloys. The energy above the hull mostly cancels these steps. A frozen 4f shell overstates the lanthanides' contraction. In our r²SCAN tests against measured cells, insulators' volumes were typically 2% too large with Pr or Nd and 1 to 2% too small with Dy to Tm, against 0.5% too large with Y, La or Lu. Tm's empty 4f level may really lie below the conduction band, and narrow the gap.", "The gap in r²SCAN is usually too narrow, unless a real 4f level lies inside it."], "values": {"formation_energy_eV_per_atom": -2.259, "energy_above_hull_meV_per_atom": 0, "band_gap_eV": 6.6, "gap_is_direct": false, "least_direct_gap_eV": 6.79, "density_g_per_cm3": 4.28, "volume_Å3_per_atom": 12.43, "magnetic_order_without_4f_moments": "none", "dimensions_of_bonding": 3, "is_polar": false, "nearest_neighbours_Å": {"S–O": 1.45, "Tm–O": 2.22, "Na–O": 2.26}, "neighbours": {"Na": "8 O at 2.26 to 3.01 Å", "Tm": "8 O at 2.22 to 2.65 Å", "S1 and S2": "4 O at 1.45 to 1.50 Å", "O1 and O2": "1 S at 1.48 Å, 1 Tm at 2.22 to 2.32 Å and 1 Na at 2.71 to 3.01 Å", "O3": "1 S at 1.45 Å and 2 Na at 2.41 and 2.54 Å", "O4": "1 S at 1.50 Å and 2 Tm at 2.36 and 2.65 Å", "O5": "1 S at 1.49 Å, 1 Na at 2.26 Å and 1 Tm at 2.30 Å", "O6": "1 S at 1.47 Å, 1 Tm at 2.27 Å and 1 Na at 2.67 Å"}, "shortest_distances_of_other_pairs_Å": {"Tm–S": 2.92, "Na–S": 3.18, "Na–Tm": 3.91}, "lowest_mixture_of_other_formulas": [{"formula": "Tm2(SO4)3", "space_group": "Pbcn", "share_of_atoms": 0.708, "formation_energy_eV_per_atom": -2.352, "structure_is_from": "the Materials Project"}, {"formula": "Na2SO4", "space_group": "Fddd", "share_of_atoms": 0.292, "formation_energy_eV_per_atom": -1.969, "structure_is_from": "the Materials Project"}], "energy_above_that_mixture_meV_per_atom": -19}, "structure": {"cell": {"a": 4.629, "b": 6.806, "c": 9.547, "beta": 97.4}, "sites": [["Na", "2e", 0.1234, 0.25, 0.3499], ["Tm", "2e", 0.1455, 0.25, 0.8215], ["S", "2e", 0.6367, 0.25, 0.0719], ["S", "2e", 0.6604, 0.25, 0.5938], ["O", "2e", 0.3153, 0.25, 0.0606], ["O", "2e", 0.3544, 0.25, 0.625], ["O", "2e", 0.6632, 0.25, 0.4423], ["O", "2e", 0.7056, 0.25, 0.9228], ["O", "4f", 0.1823, 0.5787, 0.3349], ["O", "4f", 0.24, 0.5749, 0.8527]], "relaxed_in": "r²SCAN", "before_relaxation": {"source": "a calculated one from the Materials Project", "space_group": "P2_1/m", "cell": {"a": 4.759, "b": 6.85, "c": 9.897, "beta": 97.22}, "sites": [["Na", "2e", 0.1159, 0.25, 0.3629], ["Tm", "2e", 0.1461, 0.25, 0.8247], ["S", "2e", 0.6493, 0.25, 0.0708], ["S", "2e", 0.6653, 0.25, 0.6037], ["O", "2e", 0.3343, 0.25, 0.0518], ["O", "2e", 0.3685, 0.25, 0.6381], ["O", "2e", 0.6603, 0.25, 0.456], ["O", "2e", 0.7369, 0.25, 0.9301], ["O", "4f", 0.1764, 0.5785, 0.3292], ["O", "4f", 0.2396, 0.5752, 0.8522]]}}, "notes_on_the_results": {"notes": ["Through its 8 O, Na shares edges with 2 Tm and 2 S, and corners with 2 Na, 2 Tm and 4 S. Through its 8 O, Tm shares edges with 2 Na and 2 S, and corners with 2 Na, 2 Tm and 4 S. Through its 4 O, S1 shares edges with 1 Na and 1 Tm, and corners with 1 Na and 3 Tm. Through its 4 O, S2 shares edges with 1 Na and 1 Tm, and corners with 3 Na and 1 Tm.", "The formation energy is relative to bcc Na, hcp Tm (taken without spin, though weak 5d moments would lower that metal by about 25 meV per atom in r²SCAN with 4f frozen), orthorhombic S₈ and O₂ molecules.", "An estimate puts this formula's other structure higher. It rests on a stored DFT result in VASP's r²SCAN, shifted by a fit to the scale of our DFT code's r²SCAN. Only the shift depends on a structure that a learned potential relaxed.", "No moments survive from a start with parallel spins.", "The band gap is indirect, from the zone-boundary point k = (0.5, 0, 0) to the zone-boundary point k = (0, 0.5, 0.5). The least direct gap lies at a point near k = (0.5, 0.38, −0.02). Here k is in the reciprocal axes of the conventional cell."]}, "run_times": {"relaxation_and_ground_state": ["The learned potential PET-OMat, first guess at the structure, which DFT may not use (24 atoms): 7 s on 4 vCPUs (AMD EPYC).", "Our DFT code, r²SCAN single point (24 atoms, 30 k-points, spin-polarised): 16 s on 4 vCPUs (AMD EPYC).", "Our DFT code, r²SCAN single point (24 atoms, 126 k-points): 10 s on 16 vCPUs (AMD EPYC).", "Our DFT code, r²SCAN relaxation (24 atoms, 30 k-points, 8 steps): 12 s on 16 vCPUs (AMD EPYC).", "Our DFT code, r²SCAN single point with band energies, 3 runs (24 atoms, 30 k-points): from 11 s (bands at 44 k-points) to 13 s (bands at 76 k-points) on 16 vCPUs (AMD EPYC), summing to 36 s.", "Our DFT code, r²SCAN single point with band energies (24 atoms, 30 k-points, bands at 6 k-points): 12 s on 4 vCPUs (AMD EPYC).", "Together these used 18 vCPU-minutes."]}}